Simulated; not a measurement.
{"formula": "La8S", "space_group": "P-62m", "property": "electric field gradients and quadrupole couplings", "method": {"name": "r²SCAN", "program": "dft", "known_error": "These runs use the DFT code's usual PAW data, as the ground state did."}, "notes": ["The gradients are for atoms at rest. Vzz is the tensor's principal value of largest size. A coupling is the size of eQVzz/h, for the isotope's tabulated quadrupole moment Q (Stone, IAEA, INDC(NDS)-0833, 2021). A site's number counts its element's sites in the structure's order.", "The gradients are those of the magnetic state, whose order, uneven filling of the orbitals or slight distortion can give a site a gradient or an asymmetry that the structure's symmetry forbids. Where it makes a site's atoms differ, the largest is given. An NQR line leaves out the hyperfine field of that order, which would split it."], "caution": "Some of these results are doubtful; see the notes after them.", "structure": {"cell": {"a": 9.658, "c": 3.897}, "sites": [["La", "2c", "1/3", "2/3", 0], ["La", "3f", 0.2389, 0, 0], ["La", "3g", 0.611, 0, 0.5], ["S", "1b", 0, 0, 0.5]], "relaxed_in": "r²SCAN", "starting_structure": "a guess, made by putting other elements into a known structure and scaling its cell"}, "values": {"sites": {"La1": {"Vzz_1e21_V_per_m2": -4.67, "asymmetry": 0.0, "Vzz_axis": "along c (towards a neighbouring La)", "isotope": "139La", "quadrupole_coupling_size_MHz": 23.3, "highest_NQR_line_MHz": 4.98}, "La2": {"Vzz_1e21_V_per_m2": 9.64, "asymmetry": 0.62, "Vzz_axis": "at right angles to c", "isotope": "139La", "quadrupole_coupling_size_MHz": 48.0, "highest_NQR_line_MHz": 9.87}, "La3": {"Vzz_1e21_V_per_m2": 5.99, "asymmetry": 0.33, "Vzz_axis": "at right angles to c", "isotope": "139La", "quadrupole_coupling_size_MHz": 29.8, "highest_NQR_line_MHz": 6.32}, "S": {"Vzz_1e21_V_per_m2": -2.08, "asymmetry": 0.0, "isotope": "33S", "quadrupole_coupling_size_MHz": 3.49, "highest_NQR_line_MHz": 1.74}}}, "ground_state": {"method": "r²SCAN", "program": "dft", "energy_above_hull_meV_per_atom": null, "magnetic_order": "antiferromagnetic"}, "notes_on_the_results": {"notes": ["At S, a coarser mesh of k-points may change the gradient by up to a quarter, or by 0.04 × 10²¹ V/m² where it is small.", "The remaining notes are on the crystal's structure and ground state.", "Only some starts reach its moments, and DFT often gives such a metal moments that the real one lacks, so this one's may not be real.", "We don't give the energy above the hull, which is in doubt."]}, "run_times": {"this_property": ["r²SCAN single point with electric field gradients (18 atoms, 392 k-points, spin-polarised): 2.0 min on 16 vCPUs (Intel Xeon).", "r²SCAN single point with electric field gradients on a coarser k-mesh as a check (18 atoms, 175 k-points, spin-polarised): 4.2 min on 4 vCPUs (Intel Xeon).", "Together these used 49 vCPU-minutes."]}}